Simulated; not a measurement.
{"formula": "Mg4Rh2AlSi", "space_group": "P-6m2", "property": "relaxed structure and formation energy", "method": {"name": "r²SCAN", "program": "dft", "known_error": "On alloys and other crystals with few anions or none in our tests, it missed measured formation enthalpies by 0.05 eV per atom and volumes by 1.5% on average. Its competing phases and elements may have used any of our builds. Put on one zero, their energies agreed within 0.13 meV per atom in nine of ten, but about one magnetic run in fifty ended in another state."}, "notes": ["A learned potential took the relaxation's first steps, and DFT finished it. No distortion of lower symmetry was looked for, except any that an order of spins or orbitals brings, so the crystal may be unstable against one.", "The hull is built from a list of measured and predicted phases of these elements, in the same method. Most of those were relaxed by a learned potential and then loosely by DFT, which in a few left the potential's cell as it was.", "In our tests the cohesive energies of 22 transition metals missed by 0.4 eV per atom on average, and a compound carries its elements' errors in proportion.", "The states at the Fermi level are averaged over about 0.1 eV.", "A label such as Mg1 counts that element's sites, in the structure's order.", "The formation energy is relative to hcp Mg, fcc Rh, fcc Al and diamond Si.", "Our list of phases has no other structure of this formula, so none was compared."], "structure": {"cell": {"a": 4.209, "c": 8.942}, "sites": [["Mg", "2g", 0, 0, 0.3346], ["Mg", "2h", "1/3", "2/3", 0.1685], ["Rh", "1a", 0, 0, 0], ["Rh", "1d", "1/3", "2/3", 0.5], ["Al", "1e", "2/3", "1/3", 0], ["Si", "1f", "2/3", "1/3", 0.5]], "relaxed_in": "r²SCAN", "before_relaxation": {"source": "a calculated one from the Open Quantum Materials Database", "space_group": "P-6m2", "cell": {"a": 4.253, "c": 8.873}, "sites": [["Mg", "2g", 0, 0, 0.3341], ["Mg", "2h", "1/3", "2/3", 0.1701], ["Rh", "1a", 0, 0, 0], ["Rh", "1d", "1/3", "2/3", 0.5], ["Al", "1e", "2/3", "1/3", 0], ["Si", "1f", "2/3", "1/3", 0.5]]}}, "values": {"formation_energy_eV_per_atom": -0.538, "energy_above_hull_meV_per_atom": 46, "cohesive_energy_eV_per_atom": 3.79, "band_gap_eV": 0.0, "states_at_fermi_level_per_eV_per_atom": 0.34, "unenhanced_sommerfeld_coefficient_mJ_per_K2_per_mol_of_atoms": 0.81, "density_g_per_cm3": 4.33, "volume_Å3_per_atom": 17.15, "magnetic_order": "none", "dimensions_of_bonding": 3, "is_polar": false, "nearest_neighbours_Å": {"Rh–Al": 2.43, "Rh–Si": 2.43, "Mg–Rh": 2.84, "Mg–Mg": 2.85}, "neighbours": {"Mg1": "4 Rh (3 at 2.84 and 1 at 2.99 Å), 3 Si at 2.84 Å and 4 Mg (3 at 2.85 and 1 at 2.96 Å)", "Mg2": "4 Mg (3 at 2.85 and 1 at 3.01 Å), 4 Rh (3 at 2.86 and 1 at 2.96 Å) and 3 Al at 2.86 Å", "Rh1": "3 Al at 2.43 Å and 8 Mg (6 at 2.86 and 2 at 2.99 Å)", "Rh2": "3 Si at 2.43 Å and 8 Mg (6 at 2.84 and 2 at 2.96 Å)", "Al": "3 Rh at 2.43 Å and 6 Mg at 2.86 Å", "Si": "3 Rh at 2.43 Å and 6 Mg at 2.84 Å"}, "lowest_mixture_of_other_formulas": [{"formula": "Mg2RhSi", "space_group": "P6_3/mmc", "share_of_atoms": 0.5, "formation_energy_eV_per_atom": -0.585, "structure_is_from": "OQMD"}, {"formula": "RhAl", "space_group": "Pm-3m", "share_of_atoms": 0.25, "formation_energy_eV_per_atom": -1.167, "structure_is_from": "the Materials Project"}, {"formula": "Mg", "share_of_atoms": 0.25}], "energy_above_that_mixture_meV_per_atom": 46}, "notes_on_the_results": {"notes": ["No moments survive from a start with parallel spins."]}, "run_times": {"relaxation_and_ground_state": ["The learned potential PET-MAD, first guess at the structure, which DFT may not use (8 atoms): 15 s on 4 vCPUs (AMD EPYC).", "r²SCAN single point, 4 runs (8 atoms): from 8 s (324 k-points, light settings) to 14 s (864 k-points) on 4 vCPUs (AMD EPYC), summing to 44 s.", "r²SCAN relaxation (8 atoms, 405 k-points, 6 steps): 16 s on 4 vCPUs (AMD EPYC).", "r²SCAN single point with band energies (8 atoms, 500 k-points, bands at 158 k-points): 20 s on 4 vCPUs (AMD EPYC).", "Together these used 6.3 vCPU-minutes."]}}